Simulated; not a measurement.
{"formula": "Gd2CoSi2", "space_group": "C2/m", "property": "magnetic ground state among collinear orders", "method": {"name": "r²SCAN", "program": "dft", "known_error": "On metals of V to Ni other than oxides and halides in our tests, it told rightly whether a magnet has a net moment or is an antiferromagnet in 82 of 96, made strong magnets' net moments 14% too large on average, and gave moments to 13 of 22 that have no magnetic order. Its competing phases and elements may have used one too. Put on one zero, their energies agreed within 0.13 meV per atom in nine of ten, but about one magnetic run in fifty ended in another state."}, "notes": ["The moments are spins alone, and a site's is that within a sphere whose radius is about 0.4 of its atom's shortest bond.", "A label such as Gd1 counts that element's sites, in the structure's order.", "The polarisation is averaged over about 0.1 eV.", "Moments that are too large can reverse the polarisation's sign, as they do in iron.", "r²SCAN puts the magnetic metals Cr, Fe and Co too low in energy beside many of their compounds, so one that has been made can seem unstable, most of all where that element is among its competing phases.", "In our tests r²SCAN made most magnetic metals' net moments too large, a few by over half. A weak moment can be several times too large, and even a large one may not be real."], "caution": "Some of these results are doubtful; see the notes after them.", "values": {"magnetic_order": "ferrimagnetic", "kind_of_order_is_decided_in_this_method": true, "net_moment_μB_per_formula_unit": 13.97, "magnetisation_T": 1.68, "site_moments_μB": {"Gd1": 7.12, "Gd2": 7.26, "Co": -1.15, "Si2": -0.08}, "spin_polarisation_at_fermi_level_percent": 22, "list_of_orders": [{"order": "the ground state's order (spins opposed in none of the Co–Co pairs at 3.11 Å, none at 5.09 Å, none of the Gd1–Gd1 pairs at 3.48 Å, all of the Co–Gd1 pairs at 2.99 Å and all of the Co–Gd2 pairs at 3.33 Å)", "energy_meV_per_magnetic_atom": -12.2}, {"order": "spins opposed in none of the Co–Co pairs at 3.11 Å, all at 5.09 Å, all of the Gd1–Gd1 pairs at 3.48 Å, none of the Co–Gd1 pairs at 2.99 Å and all of the Co–Gd2 pairs at 3.33 Å", "energy_meV_per_magnetic_atom": -2.6}, {"order": "spins opposed in none of the Co–Co pairs at 3.11 Å, none at 5.09 Å, all of the Gd1–Gd1 pairs at 3.48 Å, half of the Co–Gd1 pairs at 2.99 Å and all of the Co–Gd2 pairs at 3.33 Å (0.9 μB on Co)", "energy_meV_per_magnetic_atom": -0.4}, {"order": "parallel spins (0.8 μB on Co)", "energy_meV_per_magnetic_atom": 0}, {"order": "spins opposed in all of the Co–Co pairs at 3.11 Å, all at 5.09 Å, all of the Gd1–Gd1 pairs at 3.48 Å, none of the Co–Gd1 pairs at 2.99 Å and all of the Co–Gd2 pairs at 3.33 Å", "energy_meV_per_magnetic_atom": 0.5}]}, "structure": {"cell": {"a": 10.513, "b": 4.173, "c": 10.127, "beta": 119.47}, "sites": [["Gd", "4i", 0.0001, 0, 0.1737], ["Gd", "4i", 0.1891, 0, 0.6005], ["Co", "4i", 0.2728, 0, 0.1237], ["Si", "4i", 0.3458, 0, 0.9356], ["Si", "4i", 0.5017, 0, 0.6267]], "relaxed_in": "r²SCAN", "starting_structure": "a measured one from the Crystallography Open Database"}, "ground_state": {"method": "r²SCAN", "program": "dft", "energy_above_hull_meV_per_atom": 33}, "notes_on_the_results": {"notes": ["By their coarse meshes of k-points, the list's energies can be several meV off.", "Spins are opposed in all of the Co–Gd1 pairs at 2.97 Å and in all at 3.02 Å.", "This is the lowest state found from 42 collinear starts. The list's distances and energies, per Gd or Co atom, are from rougher runs with fewer k-points, on the structure relaxed from parallel spins. With the two compared states relaxed and with the full k-points, this state lies 14.7 meV per Gd or Co atom below parallel spins. The list leaves out further states, from +4.8 up."]}}